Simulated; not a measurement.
{"formula": "Rb2Zn3(SeO3)4", "space_group": "P2_1/c", "property": "the band gap in the modified Becke–Johnson potential, a semilocal stand-in for a hybrid", "method": {"name": "the mBJ potential, starting from the crystal as relaxed in r²SCAN", "program": "VASP 6.6.1", "run_in": "mBJ", "in_general": "Tran and Blaha's potential (2009) is made for gaps. It is self-consistent on the ground state's structure and magnetic order, without spin–orbit coupling. In our tests against measured gaps, it erred by 0.2 eV without bias for 29 common s–p semiconductors, where r²SCAN was 0.55 too low. mBJ averaged 0.7 too low for wide-gap insulators, 0.4 for empty d shells and 1.3 for copper(I). Open d shells can be far off. VASP gives the potential and its levels, and our own scripts find the band edges.", "caveats": ["The authors of mBJ fitted its two parameters to the measured band gaps of 23 solids, and this crystal may have been among them."]}, "values": {"band_gap_in_mBJ_in_eV": 5.55, "excess_of_the_least_direct_gap_over_the_band_gap_in_mBJ_in_eV": 0.03}, "structure": {"cell": {"a": 14.11, "b": 7.082, "c": 14.855, "beta": 94.82}, "sites": [["Rb", "4e", 0.0032, 0.1271, 0.3352], ["Rb", "4e", 0.4953, 0.6605, 0.1717], ["Zn", "4e", 0.1043, 0.1572, 0.0776], ["Zn", "4e", 0.2591, 0.1081, 0.7727], ["Zn", "4e", 0.3864, 0.118, 0.0799], ["Se", "4e", 0.1193, 0.6083, 0.404], ["Se", "4e", 0.2457, 0.5569, 0.7257], ["Se", "4e", 0.255, 0.0119, 0.5581], ["Se", "4e", 0.3841, 0.6705, 0.4064], ["O", "4e", 0.016, 0.7222, 0.3705], ["O", "4e", 0.0781, 0.0909, 0.9501], ["O", "4e", 0.1432, 0.0788, 0.5779], ["O", "4e", 0.1464, 0.532, 0.3008], ["O", "4e", 0.1752, 0.5602, 0.6268], ["O", "4e", 0.2057, 0.1396, 0.2767], ["O", "4e", 0.3005, 0.2109, 0.5146], ["O", "4e", 0.3104, 0.4956, 0.1647], ["O", "4e", 0.3547, 0.0142, 0.1972], ["O", "4e", 0.3715, 0.0458, 0.8566], ["O", "4e", 0.4067, 0.6196, 0.5176], ["O", "4e", 0.4927, 0.7427, 0.3773]], "relaxed_in": "r²SCAN", "starting_structure": "a measured one from the Crystallography Open Database"}, "notes_on_the_results": {"notes": ["Band gap in mBJ, by VASP, on the structure that r²SCAN gave: 5.55 eV, indirect, from Γ to the zone-boundary point k = (0.5, 0, 0). At their nearest, the two edges' k-points lie 0.22 Å⁻¹ apart. The least direct gap is 5.58 eV, at a point near k = (0.33, 0, 0). Here k is in the reciprocal axes of the conventional cell.", "The potential's strength c, which follows from the cell's mean of |∇ρ|/ρ, is 1.44. Becke and Johnson's own potential has c = 1.", "Band gap in r²SCAN itself, by our DFT code in the ground state: 4.60 eV, indirect, from Γ to a point near k = (0.44, 0.32, 0.04)."]}, "run_times": {"this_calculation": ["VASP, mBJ ground state and band-edge search (84 atoms, 8 k-points): 2.4 h on 60 vCPUs (AMD EPYC)."]}}